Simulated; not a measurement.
{"formula": "PaZr4S8", "space_group": "R-3m", "property": "plasma frequency and Fermi velocity", "method": {"name": "r²SCAN", "program": "The DFT code and BoltzTraP2 26.3.1", "known_error": "In our tests on 28 metals, its plasma frequencies missed the measured ones by 13% in the median and were mostly too high, most of all in the magnets Fe and FeSn, at 1.7 and 2.6 times the measured."}, "notes": ["BoltzTraP2 interpolated the bands from 1469 irreducible k-points. The sums over the Fermi surface are at 300 K, without spin–orbit coupling. The plasma frequency is Drude's, unscreened. All electrons are taken to have one mean free path λ, which isn't calculated. Correlations that make electrons heavier are left out.", "In reality an actinide's 5f bands are much changed by spin–orbit coupling and by correlation, which are left out, so these figures are only a rough guide wherever those bands reach the Fermi level.", "These are the figures of the magnetic order that is given, and can change much with that order.", "The remaining notes are on the crystal's structure and ground state.", "Few compounds of Pa have been made, so a missing competing phase is likelier than usual.", "A partly filled 5f shell has several states in r²SCAN, and a calculation can end in one that is up to 0.1 eV per atom above the lowest, with another gap and another ranking of the magnetic orders. In our tests, r²SCAN's volumes for metals with moments on uranium, plutonium or americium ran from 6% too small to 15% too large.", "The ground state's moments on protactinium are the spins alone, without the orbital moments that spin–orbit coupling brings. The real moments on protactinium, and their order, may be quite different, and in many such metals they vanish.", "DFT can miss strong correlation in the 5f bands of protactinium, so the real states at the Fermi level may be quite different.", "r²SCAN can give a metal moments that are too large, or that the real one lacks, and can choose the wrong order."], "structure": {"cell": {"a": 7.311, "c": 18.777}, "sites": [["Pa", "3a", 0, 0, 0], ["Zr", "3b", 0, 0, 0.5], ["Zr", "9d", 0.5, 0, 0.5], ["S", "6c", 0, 0, 0.2437], ["S", "18h", 0.1633, 0.8367, 0.5818]], "relaxed_in": "r²SCAN", "starting_structure": "a calculated one from the Alexandria database"}, "values": {"plasma_frequency_eV": 2.52, "rms_fermi_velocity_1e5_m_per_s": 3.76, "resistivity_times_mean_free_path_1e-16_ohm_m2": 33.7, "lowest_plasma_frequency_eV": 0.71, "highest_plasma_frequency_eV": 3.05, "resistivity_times_mean_free_path_along_best_axis_1e-16_ohm_m2": 23.6, "resistivity_times_mean_free_path_along_worst_axis_1e-16_ohm_m2": 234, "spin_polarisation_of_current_percent": -50}, "ground_state": {"method": "r²SCAN", "program": "dft", "energy_above_hull_meV_per_atom": 0, "magnetic_order": "ferromagnetic"}, "notes_on_the_results": {"notes": ["The plasma frequency is 3.05 eV in the ab plane and 0.71 along c, with a root mean square of 2.52.", "The resistivity times λ is 23.6 × 10⁻¹⁶ Ω m² in the ab plane and 234 along c, with a harmonic mean of 33.7.", "The mean plasma frequency is 1.27 eV for the majority spin and 2.18 eV for the minority spin, which add in squares. In these sums the two spins have 0.21 and 0.17 states per eV and atom, with root-mean-square velocities of 2.54 and 4.85 × 10⁵ m/s. With one relaxation time, the current's spin polarisation is 50%, in favour of the minority spin."]}, "run_times": {"this_property": ["r²SCAN single point with band energies, 10 runs (13 atoms, 7×7×7 k-mesh, spin-polarised): from 18 s (bands at 40 k-points) to 73 s (bands at 320 k-points) on 16 vCPUs, summing to 7.4 min.", "BoltzTraP2, band interpolation and Boltzmann transport, 5 runs (13 atoms, 11 bands): from 7 s (40 irreducible k-points) to 17 s (1,469 irreducible k-points) on 4 vCPUs (AMD EPYC), summing to 48 s.", "Together these used 2.0 vCPU-hours."]}}